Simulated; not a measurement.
{"formula": "Ir2Al5", "space_group": "P6_3/mmc", "property": "surface energy and work function", "of": {"face": "(0 0 0 1)", "terminations": ["Al, with 3 Al at 0.50 Å beneath it as cut", "3 Al, with Ir4Al3 at 1.46 Å beneath it as cut"]}, "method": {"name": "r²SCAN on a slab", "program": "dft", "known_error": "In our r²SCAN tests, work functions were 0.2 eV too low on average and up to 0.7 (37 faces of 16 crystals), and five elements' mean surface energies within 21% of measurement; compounds' are untested."}, "notes": ["The surface stress is rough: in our test on one face of a metal, it went from 0.8 to 1.9 N/m with the mesh and the thickness.", "The cut breaks 38.1 Al–Al (2.66 to 3.15 Å) and 16.3 Ir–Al (2.58 to 2.67 Å) bonds per nm², for the two new faces together.", "The slab's two sides differ, so its energy and stress are their means, and any pair of numbers is in the order of the terminations.", "The slab is bare and stoichiometric. A learned potential (PET-OMat) chose its cut and starting positions, from which r²SCAN relaxed it, with its middle held. A reconstruction may have been missed, and no other thickness was tried.", "The values leave out spin–orbit coupling."], "values": {"mean_surface_energy_J_per_m2": 1.48, "work_function_eV": [4.09, 3.87], "mean_tensile_surface_stress_averaged_over_directions_N_per_m": 1.1, "outer_atoms_move_out_from_slab_middle_A": [{"Al": 0.05}, {"Al": -0.22}]}, "structure": {"cell": {"a": 7.978, "c": 7.836}, "sites": [["Ir", "2c", "1/3", "2/3", 0.25], ["Ir", "6h", 0.8683, 0.7366, 0.25], ["Al", "2a", 0, 0, 0], ["Al", "6h", 0.5252, 0.0504, 0.25], ["Al", "12k", 0.1891, 0.3782, 0.0636]], "relaxed_in": "r²SCAN", "starting_structure": "a guess, made by putting other elements into another crystal's structure, and relaxing or resizing it with learned potentials", "slab": {"atoms": 56, "thickness_A": 15.7, "surface_cell": {"a": 7.98, "b": 7.98, "gamma": 120.0}}}, "ground_state": {"method": "r²SCAN", "program": "dft", "energy_above_hull_meV_per_atom": 0, "magnetic_order": "none"}, "notes_on_the_results": {"notes": ["Another cut of this face gives 1.46 J/m²."]}, "run_times": {"this_property": ["The learned potential PET-OMat, first guess at the structure, which DFT may not use (28 atoms): 13 s on 4 vCPUs (AMD EPYC).", "The learned potential PET-OMat, screening and relaxations of candidate slabs, 4 runs: from 2.1 min (at most 112 atoms, 1 face) to 5.4 min (at most 112 atoms, 9 faces) on 16 vCPUs (AMD EPYC), summing to 13 min.", "r²SCAN relaxation in a fixed cell, 6 runs (cell with vacuum): from 49 s (56 atoms, 25 k-points, 6 steps) to 8.0 min (112 atoms, 12 k-points, 8 steps) on 16 vCPUs, summing to 15 min.", "r²SCAN single point, 11 runs: from 20 s (28 atoms, 441 k-points) to 4.4 min (112 atoms, 20 k-points, cell with vacuum) on 16 vCPUs, summing to 23 min.", "Together these used 14 vCPU-hours.", "These runs were for 6 cuts of its faces together."]}}